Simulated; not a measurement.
{"formula": "NiP4O11", "space_group": "P2_1/c", "property": "surface energy and band edges", "of": {"face": "(0 1 0)", "termination": "O, with O at 0.23 Å and O at 0.86 Å beneath it as cut"}, "method": {"name": "r²SCAN+U (U = 2.4 eV on Ni) on a slab, with HSE06 for the band edges that are marked so", "program": "dft", "known_error": "Magnets with a gap are untested, and on ten faces of other crystals ionisation energies were on average 0.8 eV too low in r²SCAN and 0.4 eV off in HSE06, and up to 1.7 and 1.1 too low. No slab in those tests had a U."}, "notes": ["The cut parts groups that share a corner in the crystal, and leaves the bridging O on only one of them. Such a face may bond again in a way that wasn't found, and lie much lower.", "The slab was started in the crystal's magnetic order, and no other was tried at the face.", "The band edges are the crystal's own, and leave out the face's states in the gap.", "The moments are sizes, for each element's outermost atoms, however deep those lie. Each is within a sphere whose radius is about 0.4 of its atom's shortest bond, so a change in that bond at the face changes the value by that alone.", "The cut isn't flat, but goes round some atoms.", "The cut breaks 3.9 Ni–O (2.00 to 2.11 Å) and 1.9 P–O (1.63 Å) bonds per nm², for the two new faces together.", "With a U, the d or f electrons at a face may have several states, and no other was sought.", "The slab is bare and stoichiometric. A learned potential (PET-OMat) chose its cut and starting positions, from which r²SCAN+U relaxed it, with its middle held. A reconstruction may have been missed.", "The remaining notes are on the crystal's structure and ground state.", "In our tests on oxides of divalent Mn or Ni, the gap in r²SCAN with a U was mostly too narrow, by up to 1.8 eV.", "r²SCAN+U can choose the wrong magnetic order, or give one to a crystal that really has none."], "caution": "Some of these results are doubtful; see the notes after them.", "values": {"surface_energy_J_per_m2": 0.69, "ionisation_energy_eV": 9.0, "electron_affinity_eV": 3.94, "ionisation_energy_hse06_eV": 9.6, "electron_affinity_hse06_eV": 3.44, "gap_at_face_eV": 3.1, "filled_surface_states_above_valence_top_eV": 0.68, "empty_surface_states_below_conduction_bottom_eV": 1.28, "tensile_surface_stress_averaged_over_directions_N_per_m": 0.2, "outer_atoms_move_out_from_slab_middle_A": {"O": 0.0}, "moment_within_spheres_of_topmost_atoms_μB": {"Ni": 1.71}, "their_moment_within_spheres_in_the_crystal_μB": {"Ni": 1.75}}, "structure": {"cell": {"a": 9.407, "b": 8.044, "c": 13.187, "beta": 123.54}, "sites": [["Ni", "4e", 0.2473, 0.0147, 0.2806], ["P", "4e", 0.1367, 0.1131, 0.8251], ["P", "4e", 0.3153, 0.6123, 0.2552], ["P", "4e", 0.3307, 0.6256, 0.0428], ["P", "4e", 0.3307, 0.5003, 0.5729], ["O", "4e", 0.0113, 0.5799, 0.6675], ["O", "4e", 0.1504, 0.242, 0.264], ["O", "4e", 0.1702, 0.5533, 0.2693], ["O", "4e", 0.2274, 0.5412, 0.9244], ["O", "4e", 0.2465, 0.071, 0.1281], ["O", "4e", 0.2515, 0.568, 0.1209], ["O", "4e", 0.2751, 0.6793, 0.5205], ["O", "4e", 0.3075, 0.1045, 0.9643], ["O", "4e", 0.3655, 0.7135, 0.7897], ["O", "4e", 0.4675, 0.0134, 0.8374], ["O", "4e", 0.4822, 0.118, 0.3797]], "relaxed_in": "r²SCAN+U (U = 2.4 eV on Ni)", "starting_structure": "a measured one from the Crystallography Open Database", "slab": {"atoms": 192, "thickness_A": 24.1, "surface_cell": {"a": 9.41, "b": 11.19, "gamma": 79.1}}}, "ground_state": {"method": "r²SCAN+U", "program": "dft", "energy_above_hull_meV_per_atom": 0, "magnetic_order": "ferromagnetic", "kind_of_order_is_decided_in_this_method": false}, "notes_on_the_results": {"notes": ["The face's states suggest that broken P–O bonds are left dangling, and a face that rebonds can have a far lower energy and other band edges.", "The remaining notes are on the crystal's structure and ground state.", "The magnetic order is undecided, since the lowest states are too close to rank with confidence."]}, "run_times": {"this_property": ["The learned potential PET-OMat, first guess at the structure, which DFT may not use (64 atoms): 17 s on 4 vCPUs (Intel Xeon).", "The learned potential PET-OMat, screening and relaxations of candidate slabs, 6 runs: from 9 s (at most 96 atoms) to 23 min (at most 200 atoms, 11 faces) on 16 vCPUs, summing to 35 min.", "r²SCAN+U relaxation in a fixed cell, 6 runs (4 k-points, spin-polarised, cell with vacuum): from 2.8 min (128 atoms, 6 steps) to 6.6 min (192 atoms, 8 steps) on 16 vCPUs (Intel Xeon), summing to 33 min.", "r²SCAN+U single point, 12 runs (spin-polarised): from 32 s (64 atoms, 18 k-points) to 6.8 min (192 atoms, 6 k-points, cell with vacuum) on 16 vCPUs, summing to 32 min.", "r²SCAN+U single point with band energies, 5 runs (spin-polarised): from 21 s (64 atoms, 8 k-points, bands at 1 k-point) to 21 min (192 atoms, 6 k-points, bands at 14 k-points, cell with vacuum) on 16 vCPUs (Intel Xeon), summing to 51 min.", "HSE06 single point with band energies (64 atoms, 8 k-points, bands at 2 k-points, spin-polarised): 90 s on 32 vCPUs (Intel Xeon).", "HSE06 single point, 3 runs (128 atoms, spin-polarised, cell with vacuum): from 7.8 min (2 k-points) to 27 min (4 k-points) on 16 vCPUs (Intel Xeon), summing to 58 min.", "Together these used 56 vCPU-hours.", "These runs were for 3 cuts of its faces together."]}}